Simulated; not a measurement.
{"material": "amorphous SiO₂/largely crystalline HfO₂ with an oxide layer of 50% Ag and 50% Lu, at 10.9×10¹⁴ cations/cm²", "family": "thinner and thicker dipole layers between amorphous silica and largely crystalline hafnia", "design": {"dopant": "Lu", "codopant": "Ag", "share": 50, "cations": 12}, "added_cations_1e14_per_cm2": {"Ag": 5.44, "Lu": 5.44}, "method": "Learned potentials made this structure. NEP89 quenched the two films, and PET-MAD relaxed them, and then, with every mass set to 25 u, melted the middle of the stack at 5000 K, held it at 3200 K for 4.5 ps, cooled it to 1400 K in 9 ps and then to 100 K, and relaxed it. r²SCAN at 500 eV (PAW, Γ point, dipole correction) then relaxed it for up to 12 steps, towards 0.12 eV/Å. Atoms tagged 0 stayed where the potentials put them, and those tagged 2 moved as one body. The undoped stacks' and crystalline oxides' values were calculated beforehand in the DFT code, with the same PAW files. A threshold shift is the vacuum step of a blank, which is the same stack with a layer of HfO₂, less this stack's. The blank's layer has as many cations as this one. What HSE06 adds to the blank is taken from a blank with eight. No cell was tested for whether bonds still join the silica to the hafnia.", "check_against_measurements": "At this dose the method failed its check. With La, Al and Y, mean shifts from the blank were 0.37 V off, where predicting no shift gives 0.29, though the three came out in the measured order. From the stack with no layer, which wasn't the check's zero, they were 0.20 V off. The measured values were interpolated or scaled from other doses, and the other elements and quantities are unchecked at this one. No measured shift was compared for Ag. No measured shift was compared for Lu.", "limits": "There is no silicon channel, gate metal or fixed charge, and the layer was put at the interface by hand. The potentials have no explicit long-range electrostatics. PET-MAD's energies favour large dipoles more than r²SCAN's do, so it probably exaggerates differences between layers. The slab's free faces can set its gap. The melt's height is fixed by an assumed volume for each oxide, which the added thickness mostly repeats.", "note": "This is one small glass. Its step scatters from glass to glass by 0.6 to 1.2 V, depending on the layer, so only the mean of many is a prediction. A state's shares are as the DFT code divides it among the atoms, and another division would give other shares.", "zero_of_the_shifts": "The blank only adds HfO₂ to HfO₂, which should shift nothing, yet its vacuum step lies 0.41 ± 0.05 V from that of the stack with no layer, for an unknown cause. So the zero of these shifts is unsure by about that much, and those from the blank were mostly more negative than the measured ones.", "threshold_shift_of_all_cells_V": {"mean": -1.001, "standard_error": 0.092, "cells": 122, "mean_from_the_stack_with_no_layer": -0.573}, "r2SCAN": {"vacuum_step_hafnia_less_silica_eV": -0.648, "slab_gap_eV": 2.577, "highest_filled_state_shares": {"O": 0.51, "Si": 0.03, "Hf": 0.0, "Lu": 0.01, "Ag": 0.46}, "lowest_empty_state_shares": {"O": 0.44, "Si": 0.06, "Hf": 0.01, "Lu": 0.02, "Ag": 0.48}, "threshold_shift_V": -1.156, "largest_force_left_eV_per_angstrom": 0.081, "dopants": {"Ag": {"effective_coordination_number": 3.33, "oxygen_bond_angstrom": 2.363, "share_of_its_oxygens_on_Si": 0.75, "share_of_its_oxygens_on_Hf": 0.35}, "Lu": {"effective_coordination_number": 4.7, "oxygen_bond_angstrom": 2.165, "share_of_its_oxygens_on_Si": 0.54, "share_of_its_oxygens_on_Hf": 0.5}}, "Si_O_Si_bridges": 40, "oxygens_on_one_Si": 16, "O_O_bonds": 0}, "structure_from_the_learned_potentials": {"cell_angstrom": [10.5, 10.5, 30.0], "elements": "O O Si O O O O O O Si Si O Si Si Si O O O Si O O O Si O O O Si Si O O Si O O O Si O Si O O Si O O O O O Si O Si O Si Si O O Si Si Si O O O O O Si O O O O Si Si O O O O Hf Hf O Hf O O Hf O Hf O O Hf Hf O Hf O Hf O O O O O O Hf O O O O O Hf O Hf O O Hf Hf O O Hf O O O O O O O O O Hf O O O O Hf O O Hf Hf Hf O O Hf O Hf Hf O O O O O Hf O Lu O O Lu O O Lu Ag O Ag Lu Ag Ag O O O O O Ag Lu Ag O Lu O", "tags": "100001000111110101000100000111101001000111011101100111001001000100101010111212121111222121222211111122111121212122212122121122121111222222221122111111111111111111111111", "positions_angstrom": [[5.314, 4.696, 10.164], [2.27, 1.735, 8.429], [4.449, 5.534, 6.231], [8.019, 7.15, 5.239], [8.524, 3.012, 6.463], [2.828, 5.261, 10.377], [5.318, 6.712, 5.49], [0.569, 9.319, 8.679], [6.514, 10.289, 7.729], [2.889, 0.784, 9.621], [1.924, 4.846, 14.076], [5.926, 8.543, 9.788], [9.333, 0.122, 14.014], [7.966, 1.761, 11.902], [6.81, 8.898, 8.546], [8.933, 5.792, 13.802], [5.598, 1.404, 5.866], [8.35, 9.03, 9.192], [6.651, 0.181, 6.131], [6.735, 7.722, 7.436], [9.37, 0.597, 7.882], [4.857, 1.599, 12.847], [8.494, 4.187, 7.576], [1.124, 5.967, 8.354], [9.398, 8.479, 6.93], [2.342, 7.92, 7.208], [1.857, 1.486, 6.841], [9.51, 3.814, 10.237], [4.325, 1.184, 10.228], [9.948, 6.806, 16.009], [9.613, 5.328, 15.177], [7.057, 4.287, 8.276], [7.578, 7.886, 16.187], [2.818, 5.676, 6.137], [5.484, 4.293, 8.621], [6.364, 4.603, 14.678], [4.62, 2.615, 6.364], [8.17, 0.663, 5.694], [8.886, 5.684, 7.16], [5.555, 8.211, 11.326], [6.683, 7.408, 12.163], [4.276, 7.204, 11.149], [1.88, 10.378, 6.609], [9.73, 9.217, 16.93], [0.555, 4.267, 10.548], [1.31, 5.669, 9.987], [4.791, 5.529, 7.826], [9.097, 8.239, 15.8], [6.762, 1.195, 10.959], [1.972, 9.331, 7.842], [1.638, 6.504, 6.888], [9.377, 2.345, 11.084], [8.438, 0.39, 12.662], [4.237, 5.549, 11.106], [9.27, 1.555, 6.559], [6.573, 7.714, 5.817], [0.687, 6.978, 10.661], [0.367, 1.914, 6.282], [4.869, 4.063, 5.631], [6.934, 1.982, 17.494], [4.868, 2.918, 7.965], [9.285, 6.987, 6.277], [3.149, 9.836, 8.834], [8.774, 4.24, 15.997], [9.59, 3.572, 8.604], [6.321, 9.27, 5.344], [5.255, 0.812, 11.512], [9.541, 9.507, 8.185], [1.877, 0.698, 10.886], [3.066, 2.214, 6.044], [2.241, 3.407, 13.307], [0.346, 6.641, 5.886], [4.84, 7.007, 20.673], [8.229, 5.272, 20.142], [10.013, 8.538, 21.042], [3.081, 0.764, 23.224], [6.531, 0.842, 21.138], [8.331, 9.856, 22.746], [4.803, 10.213, 20.648], [6.58, 7.451, 24.759], [1.571, 1.464, 19.415], [4.952, 7.253, 18.707], [10.053, 5.606, 20.899], [4.872, 1.404, 17.346], [10.081, 6.012, 23.235], [3.077, 4.638, 24.709], [8.334, 3.347, 24.332], [6.154, 8.605, 20.896], [4.832, 8.599, 24.33], [4.546, 10.485, 16.047], [1.332, 7.128, 22.943], [4.83, 1.883, 22.939], [4.832, 7.13, 22.941], [3.079, 9.888, 24.692], [6.545, 5.891, 21.068], [8.175, 8.854, 20.567], [3.125, 1.791, 18.212], [1.371, 9.771, 18.992], [7.984, 7.374, 19.209], [2.228, 5.171, 18.26], [10.08, 7.45, 24.758], [3.081, 6.011, 23.236], [2.956, 0.594, 20.981], [1.504, 5.195, 20.285], [5.056, 10.267, 18.686], [0.263, 0.769, 13.664], [6.58, 6.014, 23.233], [8.394, 1.557, 20.639], [10.085, 2.198, 24.752], [1.394, 3.258, 20.13], [8.331, 8.602, 24.33], [1.322, 7.218, 19.724], [8.336, 4.606, 22.753], [1.335, 1.882, 22.933], [1.327, 9.854, 22.745], [10.496, 1.683, 18.145], [6.583, 9.894, 24.702], [3.526, 8.556, 20.755], [4.836, 9.855, 22.746], [10.086, 4.64, 24.71], [1.45, 8.933, 20.789], [3.081, 2.194, 24.759], [8.298, 10.442, 19.358], [0.586, 4.623, 15.028], [4.827, 4.604, 22.753], [4.83, 3.347, 24.334], [7.678, 5.129, 18.133], [6.582, 4.641, 24.704], [3.558, 5.806, 16.906], [6.644, 6.777, 17.648], [6.82, 3.832, 16.499], [3.217, 5.857, 21.114], [8.33, 7.131, 22.941], [10.083, 0.763, 23.226], [6.581, 2.2, 24.755], [1.331, 8.598, 24.33], [6.581, 0.765, 23.227], [3.084, 7.448, 24.761], [10.08, 9.892, 24.701], [8.332, 1.882, 22.939], [2.489, 7.608, 16.872], [10.2, 0.965, 21.114], [1.334, 3.347, 24.331], [1.331, 4.603, 22.75], [0.998, 2.044, 12.225], [5.052, 2.764, 15.912], [1.862, 6.132, 13.192], [0.74, 7.953, 17.883], [5.138, 9.687, 11.902], [7.473, 2.962, 12.799], [8.835, 0.741, 17.372], [2.022, 8.698, 11.217], [8.273, 3.327, 19.985], [0.056, 7.374, 12.911], [4.121, 8.869, 17.274], [8.855, 7.139, 10.613], [0.799, 3.579, 17.287], [4.777, 5.021, 12.522], [8.499, 0.712, 15.258], [8.436, 4.843, 10.805], [5.053, 7.303, 16.229], [9.377, 8.949, 14.319], [6.225, 0.432, 14.571], [7.222, 5.079, 12.719], [5.91, 7.482, 14.248], [3.166, 4.87, 15.194], [4.59, 3.432, 13.96], [5.384, 5.03, 17.349]]}, "structure_after_r2SCAN": {"cell_angstrom": [10.5, 10.5, 30.0], "elements": "O O Si O O O O O O Si Si O Si Si Si O O O Si O O O Si O O O Si Si O O Si O O O Si O Si O O Si O O O O O Si O Si O Si Si O O Si Si Si O O O O O Si O O O O Si Si O O O O Hf Hf O Hf O O Hf O Hf O O Hf Hf O Hf O Hf O O O O O O Hf O O O O O Hf O Hf O O Hf Hf O O Hf O O O O O O O O O Hf O O O O Hf O O Hf Hf Hf O O Hf O Hf Hf O O O O O Hf O Lu O O Lu O O Lu Ag O Ag Lu Ag Ag O O O O O Ag Lu Ag O Lu O", "tags": "100001000111110101000100000111101001000111011101100111001001000100101010111212121111222121222211111122111121212122212122121122121111222222221122111111111111111111111111", "positions_angstrom": [[5.302, 4.711, 10.158], [2.27, 1.735, 8.429], [4.449, 5.534, 6.231], [8.019, 7.15, 5.239], [8.524, 3.012, 6.463], [2.826, 5.294, 10.343], [5.318, 6.712, 5.49], [0.569, 9.319, 8.679], [6.514, 10.289, 7.729], [2.899, 0.783, 9.609], [1.94, 4.916, 13.957], [5.869, 8.559, 9.739], [9.338, 0.141, 13.895], [7.992, 1.768, 11.828], [6.81, 8.898, 8.546], [8.895, 5.866, 13.692], [5.598, 1.404, 5.866], [8.345, 9.031, 9.187], [6.651, 0.181, 6.131], [6.735, 7.722, 7.436], [9.37, 0.597, 7.882], [4.881, 1.644, 12.803], [8.494, 4.187, 7.576], [1.124, 5.967, 8.354], [9.398, 8.479, 6.93], [2.342, 7.92, 7.208], [1.857, 1.486, 6.841], [9.52, 3.835, 10.223], [4.327, 1.21, 10.202], [9.916, 6.852, 15.892], [9.588, 5.38, 15.05], [7.057, 4.287, 8.276], [7.533, 7.922, 16.015], [2.818, 5.676, 6.137], [5.484, 4.293, 8.621], [6.374, 4.629, 14.586], [4.62, 2.615, 6.364], [8.17, 0.663, 5.694], [8.886, 5.684, 7.16], [5.542, 8.242, 11.283], [6.704, 7.428, 12.065], [4.259, 7.24, 11.136], [1.88, 10.378, 6.609], [9.661, 9.259, 16.809], [0.56, 4.29, 10.55], [1.301, 5.702, 9.988], [4.791, 5.529, 7.826], [9.058, 8.274, 15.675], [6.766, 1.237, 10.892], [1.972, 9.331, 7.842], [1.638, 6.504, 6.888], [9.402, 2.35, 11.026], [8.476, 0.37, 12.524], [4.224, 5.586, 11.085], [9.27, 1.555, 6.559], [6.573, 7.714, 5.817], [0.657, 7.01, 10.636], [0.367, 1.914, 6.282], [4.869, 4.063, 5.631], [6.938, 2.058, 17.38], [4.868, 2.918, 7.965], [9.285, 6.987, 6.277], [3.149, 9.836, 8.834], [8.792, 4.278, 15.892], [9.59, 3.572, 8.604], [6.321, 9.27, 5.344], [5.275, 0.846, 11.475], [9.541, 9.507, 8.185], [1.885, 0.686, 10.87], [3.066, 2.214, 6.044], [2.272, 3.463, 13.223], [0.346, 6.641, 5.886], [4.729, 7.106, 20.509], [8.127, 5.388, 20.0], [9.905, 8.639, 20.892], [2.97, 0.881, 23.057], [6.418, 0.948, 20.968], [8.22, 9.973, 22.578], [4.701, 10.305, 20.488], [6.469, 7.568, 24.592], [1.524, 1.558, 19.256], [4.803, 7.321, 18.538], [9.944, 5.705, 20.75], [4.849, 1.483, 17.248], [9.97, 6.129, 23.068], [2.966, 4.755, 24.542], [8.223, 3.464, 24.165], [6.041, 8.701, 20.741], [4.721, 8.716, 24.162], [4.463, 10.625, 15.906], [1.221, 7.245, 22.776], [4.718, 2.0, 22.772], [4.72, 7.247, 22.774], [2.968, 10.005, 24.525], [6.434, 5.992, 20.899], [8.071, 8.977, 20.429], [3.107, 1.868, 18.11], [1.303, 9.851, 18.829], [7.867, 7.494, 19.072], [2.154, 5.287, 18.141], [9.968, 7.567, 24.591], [2.97, 6.128, 23.068], [2.847, 0.696, 20.82], [1.406, 5.282, 20.177], [5.009, 10.308, 18.529], [0.267, 0.813, 13.601], [6.469, 6.131, 23.066], [8.28, 1.68, 20.479], [9.974, 2.314, 24.585], [1.296, 3.354, 19.952], [8.22, 8.719, 24.163], [1.228, 7.301, 19.612], [8.225, 4.723, 22.586], [1.224, 1.999, 22.766], [1.215, 9.97, 22.578], [10.464, 1.762, 17.957], [6.472, 10.011, 24.534], [3.42, 8.656, 20.613], [4.725, 9.972, 22.579], [9.975, 4.757, 24.543], [1.345, 9.036, 20.644], [2.97, 2.311, 24.592], [8.218, 10.545, 19.208], [0.562, 4.708, 14.834], [4.716, 4.721, 22.586], [4.719, 3.464, 24.167], [7.647, 5.256, 17.975], [6.47, 4.758, 24.536], [3.507, 5.917, 16.815], [6.56, 6.893, 17.514], [6.82, 3.922, 16.426], [3.121, 5.95, 20.962], [8.218, 7.248, 22.774], [9.972, 0.88, 23.059], [6.47, 2.317, 24.588], [1.22, 8.714, 24.163], [6.47, 0.882, 23.06], [2.972, 7.565, 24.594], [9.969, 10.009, 24.534], [8.221, 1.999, 22.772], [2.401, 7.678, 16.698], [10.083, 1.083, 20.949], [1.223, 3.463, 24.164], [1.22, 4.719, 22.583], [1.006, 2.097, 12.158], [5.018, 2.881, 15.875], [1.936, 6.177, 13.025], [0.678, 7.998, 17.758], [5.164, 9.724, 11.866], [7.54, 2.962, 12.754], [8.799, 0.796, 17.242], [1.994, 8.735, 11.212], [8.166, 3.448, 19.827], [0.205, 7.489, 12.994], [3.997, 8.99, 17.1], [8.871, 7.221, 10.842], [0.686, 3.748, 17.199], [4.78, 5.066, 12.495], [8.469, 0.721, 15.117], [8.44, 4.86, 10.767], [4.986, 7.441, 16.091], [9.392, 8.972, 14.199], [6.231, 0.463, 14.531], [7.195, 5.081, 12.641], [5.867, 7.533, 14.13], [3.139, 4.957, 15.105], [4.558, 3.47, 13.92], [5.357, 5.16, 17.208]]}, "run_times": ["melt and quench of 2 cells with the learned potential PET-MAD, 64 runs (168 atoms): 2,308 to 5,326 s each on 4 vCPUs (AMD EPYC, Intel Xeon).", "r²SCAN relaxation, 125 runs (168 atoms): 147 to 1,434 s each on 16 vCPUs (AMD EPYC, Intel Xeon).", "HSE06 single point, 4 runs (168 atoms): 546 to 1,213 s each on 16 vCPUs (AMD EPYC, Intel Xeon)."]}